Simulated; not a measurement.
{"formula": "La2H5", "space_group": "I4_1/amd", "property": "optical response and colour of a metal", "method": {"name": "r²SCAN", "program": "dft", "known_error": "In our tests on 21 metals, its reflectance near 633 nm missed the measured one by 4 percentage points in the median, but by 19 to 28 in copper, TiN and AuAl₂, and in an earlier test by 38 in VN."}, "notes": ["The spectrum is that of independent particles, without local fields or spin–orbit coupling. The free electrons' damping isn't calculated, but taken as 0.1 eV. The transitions between bands are smeared by 0.1 eV, and their lifetimes, which would smooth peaks and dips, are left out.", "A reflectance is a flat surface's at normal incidence, and the colour is that of its mirror reflection in daylight. They and ε are means over polarisations. The film is free-standing and has that mean ε, and the sunlight is AM1.5G. The sphere is far smaller than the wavelength, and a value for a range is a mean over photon energy. The dip is the lowest clear local minimum from 390 to 750 nm, and its place is only rough.", "r²SCAN misplaces the f levels of La, so the transitions from or to them are unreliable.", "The lowest plasmon is taken as the first energy at which ε₁ rises through zero with an ε₂ under 2, or under 5 if that zero is sharp. The strongest peak of energy loss can lie far higher. Over 8 eV ε₁ often grazes zero, so the plasmon can be many eV wide, and another zero could have counted. Its energy hasn't been tested against measurement."], "structure": {"origin_choice": 2, "cell": {"a": 5.593, "c": 11.325}, "sites": [["La", "8e", 0, 0.25, 0.1209], ["H", "4a", 0, 0.75, 0.125], ["H", "16f", 0.2695, 0, 0]], "relaxed_in": "r²SCAN", "starting_structure": "a calculated one from the Materials Project"}, "values": {"unscreened_plasma_energy_of_free_electrons_eV": 2.29, "least_unscreened_plasma_energy_over_polarisations_eV": 1.84, "polarisation_of_plasmon_and_onset": "along c", "lowest_plasmon_eV": 9.76, "interband_onset_eV": null, "reflectance_percent": {"450 nm": 20, "550 nm": 15, "633 nm": 18, "650 nm": 21}, "permittivity_at_633_nm": {"ε1": 2.2, "ε2": 3.4}, "dip_in_reflectance": {"wavelength_nm": 580, "reflectance_percent": 14}, "interband_ε2": {"0.5 eV": 9.3, "0.75 eV": 1.1, "1 eV": 4.1, "1.25 eV": 5.8, "1.5 eV": 7.6, "2 eV": 3.0, "3 eV": 3.4, "5 eV": 5.6}, "colour_CIELAB": {"L*": 47, "a*": 4, "b*": -9, "C*": 10}, "sunlight_absorbed_by_an_opaque_piece_percent": 73, "daylight_through_a_10_nm_film_percent": 76, "width_of_hyperbolic_range_eV": 0.02, "absorption_of_a_small_sphere_in_water_um2_per_um3": {"400 to 700 nm": 9.3, "700 to 1350 nm": 9.2}, "mean_interband_ε2_from_800_to_2500_nm": 4.6}, "ground_state": {"method": "r²SCAN", "program": "dft", "energy_above_hull_meV_per_atom": 0, "magnetic_order": "none"}, "notes_on_the_results": {"notes": ["The free electrons' plasma energy is 2.29 eV (1.8 across c and 3.0 along c). The plasmon is given for light polarised along c, where the crystal conducts best. That polarisation's ε₁ first rises through zero at 0.91 eV, but with an ε₂ of 4.3 that is too damped to count as a plasmon. With such a loss a zero counts only if its width is under a fifth of its energy, and this one's width is 0.38 eV. The lowest zero that is sharp, or has little loss, is the plasmon at 9.76 eV. By axis, the lowest plasmons are: 0.73 eV across c and none under 8 eV (a zero at 0.91 eV is too damped) along c.", "Up to 8 eV, the mean ε₂ of the transitions between bands has local peaks of 7.6 at 1.5 eV, 8.0 at 3.2 eV and 7.8 at 4.4 eV. For light polarised along c, the ε₂ of the transitions between bands is already over 1 at 0.3 eV, the lowest energy that is looked at, so no onset is given. A clear window, in which it stays under 1 just above the plasmon, is looked for only where the plasmon lies under 5 eV.", "Between 0.5 and 5 eV, a small sphere of it in water absorbs with its most prominent peak at 1.84 eV, where its cross-section for each volume is 19 μm² per μm³ and ε is 1.3 + 5.2i for the polarisation that absorbs most. By 5 eV that cross-section has risen further, to 43. The sphere's plasmon needs ε₁ near −3.5 and a small ε₂.", "From 0.74 eV to 0.90 eV, ε₁ is negative for one polarisation and positive for another, and that is the widest of several such stretches. But to count as hyperbolic it has to be larger in size than ε₂ in both, and no such range is 0.05 eV wide. Within that stretch it comes nearest at 0.80 eV, where ε is 2.9 + 2.1i across c and −3.6 + 3.0i along c.", "The remaining notes are on the crystal's structure and ground state.", "The crystal's relaxation began in space group I4_1md with 14 atoms in the primitive cell, and ended within 0.03 Å of the higher symmetry of space group I4_1/amd."]}, "run_times": {"this_property": ["r²SCAN single point with independent-particle optics (14 atoms, 392 k-points, 105 empty bands): 21 min on 4 vCPUs (AMD EPYC)."]}}